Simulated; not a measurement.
{"formula": "RbTiSbO4", "space_group": "P2_1/m", "property": "relaxed structure and formation energy", "method": {"name": "r²SCAN", "program": "dft", "known_error": "On oxides and halides in our tests, it missed measured formation enthalpies by 0.07 eV per atom and volumes by 1% on average. Its competing phases and elements may have used any of our builds. Put on one zero, their energies agreed within 0.13 meV per atom in nine of ten, but about one magnetic run in fifty ended in another state."}, "notes": ["The values with spin–orbit coupling rest on a further run, with no atom moved. All the others leave it out.", "The hull is built from a list of measured and predicted phases of these elements, in the same method. Most of those were relaxed by a learned potential and then loosely by DFT, which in a few left the potential's cell as it was.", "In our tests the cohesive energies of 22 transition metals missed by 0.4 eV per atom on average, and a compound carries its elements' errors in proportion.", "A label such as O1 counts that element's sites, in the structure's order.", "Our list of phases has no other structure of this formula, so none was compared.", "In a wide-gap oxide of Ti, V, Nb, Ta, Mo or W, the gap in r²SCAN is typically 0 to 15% below the measured edge of absorption, by our tests."], "values": {"formation_energy_eV_per_atom": -2.34, "energy_above_hull_meV_per_atom": 50, "cohesive_energy_eV_per_atom": 5.1, "band_gap_eV": 3.4, "gap_is_direct": false, "least_direct_gap_eV": 3.65, "density_g_per_cm3": 3.98, "volume_Å3_per_atom": 19.0, "magnetic_order": "none", "formation_energy_with_spin_orbit_eV_per_atom": -2.335, "band_gap_with_spin_orbit_eV": 3.39, "least_direct_gap_with_spin_orbit_eV": 3.64, "dimensions_of_bonding": 3, "is_polar": false, "nearest_neighbours_Å": {"Ti–O": 1.77, "Sb–O": 1.96, "Rb–O": 2.92}, "neighbours": {"Rb": "8 O at 2.92 to 3.14 Å", "Ti": "4 O (1 at 1.77, 1 at 1.80 and 2 at 1.84 Å) [TiO₄ tetrahedron, angles 104 to 114°]", "Sb": "4 O (2 at 1.96, 1 at 2.06 and 1 at 2.32 Å) [SbO₄, all to one side, with angles of 85, 90, 97 and 172°]", "O1": "1 Ti at 1.80 Å, 1 Sb at 2.06 Å (Ti–O–Sb 151°) and 1 Rb at 2.95 Å", "O2": "1 Ti at 1.77 Å, 1 Sb at 2.32 Å (Ti–O–Sb 141°) and 3 Rb (1 at 2.92 and 2 at 3.01 Å)", "O3": "1 Ti at 1.84 Å, 1 Sb at 1.96 Å (Ti–O–Sb 167°) and 2 Rb at 3.04 and 3.14 Å"}, "shortest_distances_of_other_pairs_Å": {"Rb–Ti": 3.54, "Ti–Sb": 3.73, "Rb–Sb": 3.88, "Rb–Rb": 3.97}, "lowest_mixture_of_other_formulas": [{"formula": "Rb2Ti4O9", "space_group": "C2/m", "share_of_atoms": 0.536, "formation_energy_eV_per_atom": -3.107, "structure_is_from": "Alexandria"}, {"formula": "RbSb3O5", "space_group": "P2_1/c", "share_of_atoms": 0.321, "formation_energy_eV_per_atom": -1.532, "structure_is_by_analogy": true}, {"formula": "RbSbO2", "space_group": "C2/c", "share_of_atoms": 0.143, "formation_energy_eV_per_atom": -1.634, "structure_is_from": "the Materials Project"}], "energy_above_that_mixture_meV_per_atom": 50}, "structure": {"cell": {"a": 6.728, "b": 5.995, "c": 7.174, "beta": 113.2}, "sites": [["Rb", "2e", 0.18, 0.25, 0.4716], ["Ti", "2e", 0.5849, 0.25, 0.2733], ["Sb", "2e", 0.7862, 0.25, 0.857], ["O", "2e", 0.7527, 0.25, 0.1299], ["O", "2e", 0.774, 0.25, 0.5287], ["O", "4f", 0.4215, 0.5046, 0.2397]], "relaxed_in": "r²SCAN", "before_relaxation": {"source": "a calculated one from the Alexandria database", "space_group": "P2_1/m", "cell": {"a": 6.825, "b": 6.008, "c": 7.835, "beta": 112.49}, "sites": [["Rb", "2e", 0.1936, 0.25, 0.4555], ["Ti", "2e", 0.604, 0.25, 0.2625], ["Sb", "2e", 0.7668, 0.25, 0.8644], ["O", "2e", 0.7677, 0.25, 0.1188], ["O", "2e", 0.7859, 0.25, 0.4889], ["O", "4f", 0.4387, 0.5062, 0.2348]]}}, "notes_on_the_results": {"notes": ["DFT reaches this structure both by itself and after a learned potential has taken the relaxation's first steps. No distortion of lower symmetry was looked for, except any that an order of spins or orbitals brings, so the crystal may be unstable against one.", "Through its 4 O, Ti shares corners with 4 Sb. Through its 4 O, Sb shares corners with 4 Ti. That count leaves out Rb.", "The formation energy is relative to bcc Rb, ω-Ti (lower in r²SCAN than its usual form), rhombohedral Sb and O₂ molecules.", "No moments survive from a start with parallel spins.", "The band gap is indirect, from the zone-boundary point k = (0.5, 0, 0) to a point near k = (0, 0.2, 0.5). The least direct gap lies at a point near k = (0.45, 0.27, 0.01). Here k is in the reciprocal axes of the conventional cell."]}, "run_times": {"relaxation_and_ground_state": ["The learned potential PET-MAD, first guess at the structure, which DFT may not use (14 atoms): 11 s on 4 vCPUs (AMD EPYC).", "r²SCAN single point, 4 runs (14 atoms): from 9 s (24 k-points) to 28 s (36 k-points, spin-polarised) on 4 vCPUs (Intel Xeon), summing to 75 s.", "r²SCAN relaxation (14 atoms, 36 k-points, 9 steps): 13 s on 16 vCPUs (Intel Xeon).", "r²SCAN relaxation, 2 runs (14 atoms, 24 k-points): 13 s (2 steps) and 40 s (12 steps) on 4 vCPUs (Intel Xeon).", "r²SCAN single point with band energies, 2 runs (14 atoms, 36 k-points): 8 s (bands at 55 k-points) and 16 s (bands at 104 k-points) on 16 vCPUs (Intel Xeon).", "r²SCAN single point with band energies (14 atoms, 36 k-points, bands at 25 k-points): 21 s on 4 vCPUs (Intel Xeon).", "r²SCAN+SOC single point with band energies (14 atoms, 24 k-points, bands at 15 k-points): 17 s on 16 vCPUs (Intel Xeon).", "Together these used 25 vCPU-minutes."]}}